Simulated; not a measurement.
{"formula": "Ir2CuB", "space_group": "Cmcm", "property": "relaxed structure and formation energy", "method": {"name": "r²SCAN", "program": "our DFT code", "known_error": "On alloys and other crystals with few anions or none in our tests, it missed measured formation enthalpies by 0.05 eV per atom and volumes by 1.5% on average. Its competing phases and elements may have used any of our builds. Put on one zero, their energies agreed within 0.13 meV per atom in nine of ten, but about one magnetic run in fifty ended in another state."}, "notes": ["A learned potential took the relaxation's first steps, and DFT finished it. No distortion of lower symmetry was looked for, except any that an order of spins or orbitals brings, so the crystal may be unstable against one.", "The values with spin–orbit coupling rest on a further run, with no atom moved. All the others leave it out. In our tests on six compounds, our DFT code and VASP differed by 0.01 eV per atom on average in the coupling's effect on the formation energy.", "The hull is built from a list of measured and predicted phases of these elements, in the same method. Most of those were relaxed by a learned potential and then loosely by DFT, which in a few left the potential's cell as it was.", "In our tests the cohesive energies of 22 transition metals missed by 0.4 eV per atom on average, and a compound carries its elements' errors in proportion.", "The states at the Fermi level are averaged over about 0.1 eV.", "The formation energy is relative to fcc Ir, fcc Cu and α-rhombohedral B.", "Our list of phases has no other structure of this formula, so none was compared."], "structure": {"cell": {"a": 2.857, "b": 11.623, "c": 5.69}, "sites": [["Ir", "8f", 0, 0.1473, 0.0052], ["Cu", "4c", 0, 0.5007, 0.25], ["B", "4c", 0, 0.2898, 0.25]], "relaxed_in": "r²SCAN", "before_relaxation": {"source": "a calculated one from the Alexandria database", "space_group": "Cmcm", "cell": {"a": 2.887, "b": 11.72, "c": 5.741}, "sites": [["Ir", "8f", 0, 0.1484, 0.0059], ["Cu", "4c", 0, 0.5004, 0.25], ["B", "4c", 0, 0.2913, 0.25]]}}, "values": {"formation_energy_eV_per_atom": -0.137, "energy_above_hull_meV_per_atom": 24, "cohesive_energy_eV_per_atom": 6.22, "band_gap_eV": 0.0, "states_at_fermi_level_per_eV_per_atom": 0.61, "unenhanced_sommerfeld_coefficient_mJ_per_K2_per_mol_of_atoms": 1.43, "density_g_per_cm3": 16.13, "volume_Å3_per_atom": 11.81, "magnetic_order": "none", "formation_energy_with_spin_orbit_eV_per_atom": -0.124, "band_gap_with_spin_orbit_eV": 0.0, "states_at_fermi_level_with_spin_orbit_per_eV_per_atom": 0.61, "dimensions_of_bonding": 3, "is_polar": false, "nearest_neighbours_Å": {"Ir–B": 2.16, "Cu–B": 2.45}, "neighbours": {"Ir": "3 B at 2.16 Å, 4 Cu (2 at 2.62 and 2 at 2.67 Å) and 6 Ir at 2.78 to 2.90 Å", "Cu": "1 B at 2.45 Å, 8 Ir (4 at 2.62 and 4 at 2.67 Å) and 4 Cu (2 at 2.85 and 2 at 2.86 Å)", "B": "6 Ir at 2.16 Å and 1 Cu at 2.45 Å"}, "lowest_mixture_of_other_formulas": [{"formula": "IrCuB", "space_group": "Fdd2", "share_of_atoms": 0.75, "formation_energy_eV_per_atom": -0.214, "structure_is_from": "the Materials Project"}, {"formula": "Ir", "share_of_atoms": 0.25}], "energy_above_that_mixture_meV_per_atom": 24}, "notes_on_the_results": {"notes": ["The relaxed crystal is itself among the listed phases, one from Alexandria.", "No lower state came from starting with parallel or opposed spins."]}, "run_times": {"relaxation_and_ground_state": ["The learned potential PET-MAD, first guess at the structure, which DFT may not use (8 atoms): 14 s on 4 vCPUs (AMD EPYC).", "Our DFT code, r²SCAN single point, 10 runs (8 atoms): from 9 s (360 k-points, light settings) to 27 s (360 k-points, spin-polarised, light settings) on 4 vCPUs (AMD EPYC), summing to 3.0 min.", "Our DFT code, r²SCAN single point, 2 runs (16 atoms, 200 k-points, spin-polarised, light settings): 17 s each on 16 vCPUs (AMD EPYC).", "Our DFT code, r²SCAN relaxation (8 atoms, 400 k-points, 6 steps): 7 s on 16 vCPUs (AMD EPYC).", "Our DFT code, r²SCAN single point with band energies (8 atoms, 540 k-points, bands at 382 k-points): 11 s on 16 vCPUs (AMD EPYC).", "Our DFT code, r²SCAN single point with density of states (8 atoms, 240 k-points, 1,920-point k-mesh for the density of states): 9 s on 16 vCPUs (AMD EPYC).", "Our DFT code, r²SCAN+SOC single point with density of states (8 atoms, 240 k-points, 1,920-point k-mesh for the density of states): 27 s on 16 vCPUs (AMD EPYC).", "Together these used 36 vCPU-minutes."]}}